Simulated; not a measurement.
{"molecule": "Cr(CO)4(SMe2)", "what": "The cross section and rate for the ionisation of tetracarbonyl(dimethyl sulfide)chromium by electrons, with its polarisability, in the gas", "formula": "C6H6CrO4S", "ligands": {"CO": "carbonyl", "SMe2": "dimethyl sulfide"}, "about": "Each species is calculated as one molecule in vacuum, in its lowest form found. Molecules are chosen to fill series, and some have never been made.", "series": ["The ions of M(CO)4(SMe2), in the gas", "The ions of Cr(CO)4L (L neutral), in the gas"], "method": {"structure": "The lowest form found of the neutral, a singlet, from starts that the learned potential OrbMol-v2 proposed. It was relaxed in ωB97X-D3(BJ), in PySCF.", "cross_section": "The binary-encounter-Bethe (BEB) model of Kim and Rudd (Phys. Rev. A 50, 3954), a formula with no fitted constant, on the binding and kinetic energies of Hartree–Fock orbitals from PySCF 2.15.1. Those are in def2-TZVP. The level with the largest share (98%) of the orbital that ωB97X-D3(BJ)'s ion lacks is moved to ωB97M-V's vertical ionisation energy, as is any that lies above that, and the others keep Hartree–Fock's energies, which are often too deep. The rates depend strongly on those levels, so they're rougher than the peak. It's the total over all the ions that a collision gives, but leaves out excitation followed by autoionisation. Orbitals of like energies are listed together. Atoms beyond Ne have that basis uncontracted, and SBKJC core potentials, after Huo and Kim (Chem. Phys. Lett. 319, 576). Ionisation from those cores is left out.", "on_G₀W₀'s_levels": "The same sum, on ωB97X-D3(BJ)'s orbitals in that basis, with their binding energies from PySCF's G₀W₀ (density-fitted, by analytic continuation), and with no level moved. Each estimates a band of the photoelectron spectrum, without spin–orbit coupling, though beyond about 20 eV a real band often breaks up into satellites. Levels that DFT puts deeper than 40 eV only keep DFT's energies, and are marked so. A level's make-up is Löwdin's, in the free atoms' orbitals.", "dipole_and_polarisability": "ωB97M-V without its VV10 term, in PySCF, with all electrons in x2c-TZVPPall and diffuse functions. The polarisability is the electronic part alone, from the dipole in small static fields."}, "checks_against_measurements": ["On 1 measured peak cross section of a transition metal's compound, BEB on Hartree–Fock's levels is off by 0.30 Å² (2.0%), but that is too few to judge. BEB on G₀W₀'s levels is off by 9.7%.", "The rates, and the cross sections away from the peak, aren't checked.", "On 23 measured first photoelectron bands of transition metals' compounds (mostly closed shells), G₀W₀ is off by a mean of 0.25 eV (2.6%) and at most 0.7 eV, which passes the limit of 5% that was set beforehand. Their deeper levels aren't checked.", "On 16 measured polarisabilities (of hydrides, halides, three metallocenes and OsO4), ωB97M-V is off by a mean of 0.31 Å³ (3.6%), which passes the limit of 6% that was set beforehand, as do its trends. It had no case like this one, so this counts as unchecked."], "doubts": ["Some of these results are doubtful; see the notes after them."], "vertical_ionisation_energy_eV": {"ωB97M-V": 7.07, "PBE0-D3(BJ)": 7.27, "r²SCAN-D4": 7.46, "B2GP-PLYP-D3(BJ)": 8.19}, "Hartree–Fock_orbitals_[binding_eV,kinetic_eV,electrons]": [[8.4, 89.3, 2], [8.8, 96.4, 4, "moved to the ionisation energy"], [10.9, 24.7, 2], [13.7, 28.4, 2], [14.6, 30.0, 2], [15.6, 54.4, 6], [16.2, 31.4, 2], [16.3, 53.4, 4], [16.5, 38.4, 2], [16.7, 51.0, 2], [16.9, 44.1, 4], [17.3, 48.5, 6], [17.5, 26.7, 2], [17.7, 34.9, 2], [18.6, 49.3, 2], [21.0, 69.8, 4], [21.5, 69.5, 2], [22.1, 57.3, 2], [23.2, 26.6, 2], [26.8, 34.0, 2], [30.2, 21.9, 2], [40.2, 77.1, 8], [60.4, 83.1, 6], [95.4, 45.7, 2], [308.3, 436.1, 12], [561.3, 794.4, 8]], "BEB_cross_section_Å²": {"8 eV": 0.237, "10 eV": 0.916, "12 eV": 1.71, "15 eV": 3.0, "20 eV": 6.71, "30 eV": 13.9, "50 eV": 20.8, "70 eV": 22.9, "100 eV": 23.2, "200 eV": 19.5, "500 eV": 12.0, "1000 eV": 7.45}, "its_peak": {"eV": 88, "Å²": 23.3}, "BEB_rate_coefficient_for_Maxwellian_electrons_m³_per_s": {"kT = 2 eV": {"value": 1e-15, "with_the_methods'_highest_and_lowest_ionisation_energies": [6.2e-16, 1e-15]}, "kT = 3 eV": {"value": 5.5e-15, "with_the_methods'_highest_and_lowest_ionisation_energies": [4.1e-15, 5.5e-15]}, "kT = 5 eV": {"value": 2.9e-14, "with_the_methods'_highest_and_lowest_ionisation_energies": [2.4e-14, 2.9e-14]}, "kT = 10 eV": {"value": 1.4e-13, "with_the_methods'_highest_and_lowest_ionisation_energies": [1.3e-13, 1.4e-13]}}, "on_G₀W₀'s_levels": {"G₀W₀_levels_[binding_eV,kinetic_eV,electrons,make-up]": [[7.1, 98.3, 2, "67% Cr 3d"], [7.4, 94.3, 4, "67% Cr 3d, 20% O 2p"], [10.3, 26.5, 2, "76% S 3p"], [12.8, 29.7, 2, "46% S 3p, 24% C 2p"], [13.4, 48.6, 2, "33% C 2p, 26% O 2p"], [13.5, 60.4, 2, "29% O 2p, 26% C 2s"], [13.6, 61.0, 2, "27% C 2s, 24% Cr 3d"], [13.8, 36.0, 2, "47% C 2p"], [14.6, 55.0, 4, "69% O 2p, 28% C 2p"], [15.0, 39.4, 4, "46% C 2p, 29% O 2p"], [15.0, 50.4, 4, "54% O 2p, 34% C 2p"], [15.4, 40.5, 2, "43% C 2p, 30% O 2p"], [15.4, 51.4, 4, "59% O 2p, 33% C 2p"], [15.7, 41.4, 2, "41% C 2p, 37% O 2p"], [15.7, 50.1, 2, "42% O 2p, 32% C 2p"], [16.2, 26.3, 2, "54% C 2p, 26% H 1s"], [16.4, 34.8, 2, "42% C 2p"], [17.9, 70.0, 4, "54% O 2p, 20% O 2s"], [18.4, 69.5, 2, "54% O 2p, 20% O 2s"], [18.7, 55.6, 2, "30% C 2s, 28% O 2p"], [20.6, 27.0, 2, "28% S 3s, 24% H 1s"], [23.7, 34.9, 2, "52% C 2s, 34% H 1s"], [26.1, 21.5, 2, "38% S 3s, 31% C 2s"], [33.5, 78.0, 4, "58% O 2s"], [34.1, 78.4, 4, "58% O 2s"], [52.3, 82.7, 6, "98% Cr 3p", "DFT's"], [82.3, 45.5, 2, "94% Cr 3s", "DFT's"], [281.9, 435.4, 12, "99% C 1s", "DFT's"], [524.6, 793.7, 8, "100% O 1s", "DFT's"]], "BEB_cross_section_Å²": {"8 eV": 0.245, "10 eV": 0.992, "12 eV": 1.91, "15 eV": 3.63, "20 eV": 8.91, "30 eV": 17.2, "50 eV": 24.6, "70 eV": 26.7, "100 eV": 26.7, "200 eV": 22.2, "500 eV": 13.6, "1000 eV": 8.37}, "its_peak": {"eV": 84, "Å²": 27.0}, "BEB_rate_coefficient_for_Maxwellian_electrons_m³_per_s": {"kT = 2 eV": 1.2e-15, "kT = 3 eV": 6.7e-15, "kT = 5 eV": 3.6e-14, "kT = 10 eV": 1.8e-13}, "agreement": "Its first level, at 7.14 eV, is 1% above ωB97M-V's vertical ionisation energy. Its peak is 16% above that on Hartree–Fock's levels, and its rate at kT = 3 eV is 20% above theirs."}, "in_ωB97M-V": {"dipole_moment_D": 5.84, "mean_polarisability_Å³": 21.5}, "atoms_in_ωB97X-D3(BJ)_Å": "Cr 0.000 0.000 0.000; C -1.082 1.463 -0.162; O -1.779 2.382 -0.205; C 0.531 0.050 -1.782; O 0.845 0.100 -2.888; C -1.463 -1.076 -0.546; O -2.377 -1.656 -0.926; C 1.437 1.177 0.382; O 2.263 1.953 0.557; C -2.057 -0.749 2.630; S -0.317 -0.523 2.251; C 0.044 0.882 3.307; H -2.184 -0.941 3.705; H -2.409 -1.619 2.062; H -2.630 0.139 2.328; H -0.552 1.753 2.998; H 1.111 1.114 3.195; H -0.165 0.627 4.355", "notes_on_the_results": {"doubts": ["The double hybrid lies 0.73 eV outside the other functionals' range for the vertical ionisation energy. Either side may be wrong, as where one determinant describes a species badly."]}, "run_times": ["ωB97X-D3(BJ) relaxations of a neutral species, with its vibrations, and its single points in four functionals and with spin–orbit coupling, and its ions at that structure, its Hartree–Fock orbitals and its dipole in small fields, in PySCF (18 atoms): 1,837 s on 16 vCPUs (Intel Xeon).", "ωB97X-D3(BJ) single points of a neutral and its cation, with the neutral's Hartree–Fock orbitals and G0W0 levels, in PySCF (18 atoms): 255 s on 16 vCPUs (Intel Xeon)."]}